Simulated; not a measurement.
{"formula": "Cs4Ta2S11", "space_group": "Pca2_1", "property": "band gap", "method": {"name": "HSE06, without phonons or spin–orbit coupling, but for the values that name the coupling", "program": "dft", "known_error": "In our tests on 150 semiconductors to which it gave 1 to 4 eV, HSE06 missed the measured gap by 0.3 eV on average, and was up to about 1 eV too narrow in ionic ones."}, "notes": ["The change that spin–orbit coupling makes to the gap is from HSE06 made self-consistent with it.", "Coordinates of k are in the reciprocal axes of the conventional cell."], "structure": {"cell": {"a": 13.848, "b": 8.001, "c": 18.224}, "sites": [["Cs", "4a", 0.0435, 0.1934, 0], ["Cs", "4a", 0.0717, 0.1791, 0.3016], ["Cs", "4a", 0.2065, 0.8137, 0.1508], ["Cs", "4a", 0.2339, 0.6604, 0.9004], ["Ta", "4a", 0.0787, 0.2656, 0.745], ["Ta", "4a", 0.1273, 0.2254, 0.5586], ["S", "4a", 0.03, 0.4645, 0.6461], ["S", "4a", 0.0337, 0.7391, 0.0055], ["S", "4a", 0.0419, 0.0491, 0.6509], ["S", "4a", 0.0591, 0.7419, 0.3091], ["S", "4a", 0.0705, 0.4154, 0.4593], ["S", "4a", 0.112, 0.5642, 0.7313], ["S", "4a", 0.1734, 0.0371, 0.8008], ["S", "4a", 0.1916, 0.0185, 0.4913], ["S", "4a", 0.193, 0.2692, 0.8488], ["S", "4a", 0.2386, 0.4208, 0.0737], ["S", "4a", 0.2498, 0.2487, 0.6585]], "relaxed_in": "r²SCAN+rVV10", "starting_structure": "a measured one from the Crystallography Open Database"}, "values": {"band_gap_eV": 2.65, "gap_type": "direct", "valence_top_at": "zone-boundary point k = (0, 0.5, 0)", "conduction_bottom_at": "zone-boundary point k = (0, 0.5, 0)", "least_direct_gap_eV": 2.65, "band_gap_with_spin_orbit_eV": 2.63, "least_direct_gap_with_spin_orbit_eV": 2.63}, "ground_state": {"method": "r²SCAN+rVV10", "program": "dft", "energy_above_hull_meV_per_atom": 2, "band_gap_eV": 1.98, "band_gap_with_spin_orbit_eV": 1.96, "magnetic_order": "none"}, "run_times": {"this_property": ["HSE06 single point (68 atoms, 4 k-points): 46 s on 32 vCPUs (AMD EPYC).", "HSE06 single point with band energies (68 atoms, 4 k-points, bands at 1 k-point): 47 s on 32 vCPUs (AMD EPYC).", "HSE06+SOC single point with band energies (68 atoms, 4 k-points, bands at 1 k-point): 5.5 min on 32 vCPUs (AMD EPYC).", "Together these used 3.7 vCPU-hours."]}}